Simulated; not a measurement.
{"formula": "CaCuAs", "space_group": "P6_3/mmc", "property": "point defect", "of": {"defect": "interstitial As"}, "method": {"name": "r²SCAN supercell at one k-point, searched from several starting structures in PBEsol, corrected for its size, and set against HSE06's band edges", "program": "VASP 6.6.1, with our DFT code for the band edges and the permittivity, and pydefect 0.10.1 for the correction"}, "notes": ["Charges from −1 to −3 were calculated, in a supercell of 48 atoms whose images lie 10.7 Å apart. There, at one mean-value k-point, away from Γ, VASP relaxed eight defect structures with PBEsol, and then, with r²SCAN, the best at each charge that the defect held. A relaxation stops, often at its first step in the second functional, once it is predicted to gain under 4 meV more in the first or 8 meV in the second, and that gain is counted. One that runs out of steps may have up to 50 meV left. The size correction (after Kumagai and Oba) uses a static permittivity of 20 to 22 by axis."], "caution": "The crystal's structure or ground state is in some doubt; see the notes after the results.", "structure": {"cell": {"a": 4.158, "c": 7.945}, "sites": [["Ca", "2a", 0, 0, 0], ["Cu", "2c", "1/3", "2/3", 0.25], ["As", "2d", "1/3", "2/3", 0.75]], "relaxed_in": "r²SCAN", "starting_structure": "a calculated one from the Materials Project"}, "values": {"host_band_gap_eV": 0.52, "stable_charges": [0, -1, -2], "further_charges_may_be_stable": true, "transition_levels": [{"charges": "0/-1", "above_valence_band_eV": 0.01, "below_conduction_band_eV": 0.51, "kind": "shallow acceptor"}, {"charges": "-1/-2", "above_valence_band_eV": 0.41, "below_conduction_band_eV": 0.1}], "formation_energy_with_fermi_level_at_valence_band_top_eV": {"0": 1.38, "-1": 1.38, "-2": 1.8, "-3": 2.36}, "formation_energy_with_fermi_level_in_mid_gap_eV": 1.12, "growth_for_these_energies": {"favours_the_defect": "most", "chemical_potentials_from_elements_at_0_K_eV": {"As": 0.0}, "in_equilibrium_with": ["elemental As"]}, "opposite_growth": {"chemical_potentials_from_elements_at_0_K_eV": {"As": -1.64}, "in_equilibrium_with": ["elemental Cu", "solid Ca₃As₂ from our own calculations"], "adds_to_formation_energy_eV": 1.64}, "unpaired_electrons": {"-1": 0, "-2": 1}}, "ground_state": {"method": "r²SCAN", "program": "our DFT code", "energy_above_hull_meV_per_atom": 0, "magnetic_order": "none"}, "notes_on_the_results": {"notes": ["Aligned by the mean electrostatic potential, HSE06's valence-band top lies 0.27 eV below r²SCAN's, and its conduction-band bottom 0.12 eV above r²SCAN's, whose gap is 0.13 eV with the supercell's settings. Unless it is said below, a deep level stays put while those edges move, so its depth changes by that edge's shift.", "The level (0/−1) is shallow: no supercell had that charge, and a hydrogen-like model with a calculated band mass of 0.2 free-electron masses binds it by under 0.01 eV.", "At a charge of −2, with one unpaired electron and 41% of the atoms' spin on two As and two Cu, it has 4 Cu at 2.50 to 2.54 Å, 1 As at 2.58 Å and 3 Ca at 2.72 Å, and one As atom has moved 1.3 Å away from it. At a charge of −1, it has 1 As at 2.45 Å, 4 Cu at 2.50 to 2.62 Å and 3 Ca at 2.73 to 2.76 Å, and one As atom has moved 1.2 Å away from it.", "No run was made at a charge of 0, so a deeper state there isn't ruled out. No run was made at a positive charge, since the search stops where PBEsol shows no level of the defect's own for more holes, so such a state isn't ruled out. That near the conduction-band bottom, and at so high a charge, (−1/−2) may not lie in the gap at all, given the error of the correction for the cell's size.", "At a charge of −3, where it isn't stable, the last carriers may be the band's own, which only so small a cell holds near the defect. The level (−1/−2) lies inside r²SCAN's own conduction band, and would leave the gap if it moved with that edge to HSE06's. Each charge's spin was chosen at a k-point that splits degenerate levels, and in PBEsol unless another came close there, so a higher one may be the true one. Only its likeliest places were calculated, so a lower one may have been missed. With so narrow a gap in r²SCAN the bands are far from parabolic, so the band mass is rough, and so is a shallow level's depth. Only the nearest neighbours are listed, so longer bonds may be left out.", "The remaining notes are on the crystal's structure and ground state.", "In r²SCAN, a gap as narrow as this crystal's is often half the real one, or less."], "on_the_method": {"known_error": "This sort of defect wasn't checked systematically, but donors' levels deeper than 0.1 eV were 0.4 eV from measured ones on average, and anion vacancies' 0.6 eV; formation energies were 0.5 eV off for Schottky and Frenkel pairs, nearly all in halides, and a like calculation of neutral oxygen vacancies was 0.8 eV off."}}, "run_times": {"this_property": ["Our DFT code, r²SCAN single point (6 atoms, 108 k-points): 4 s on 4 vCPUs (AMD EPYC).", "Our DFT code, HSE06 single point with band energies (6 atoms, 196 k-points, bands at 2 k-points): 40 s on 16 vCPUs (AMD EPYC).", "Our DFT code, r²SCAN single point with band energies (6 atoms, 196 k-points, bands at 4 k-points): 6 s on 4 vCPUs (AMD EPYC).", "Our DFT code, r²SCAN DFPT Γ-point phonons, permittivity and Born charges with their ground state (6 atoms, 256 k-points, further k-points of its own for the field's response): 41 s on 16 vCPUs (AMD EPYC).", "pydefect, finite-size charge corrections, 11 runs: 2 to 4 s each on 4 vCPUs, summing to 30 s.", "Its runs, timed or not, include those on the perfect crystal, and any on an element, but not those behind its hull of competing phases."]}}